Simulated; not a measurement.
{"formula": "CaHg3", "space_group": "P6_3/mmc", "property": "relaxed structure and formation energy", "method": {"name": "r²SCAN", "program": "our DFT code", "known_error": "On alloys and other crystals with few anions or none in our tests, it missed measured formation enthalpies by 0.05 eV per atom and volumes by 1.5% on average. Its competing phases and elements may have used one too. Put on one zero, their energies agreed within 0.13 meV per atom in nine of ten, but about one magnetic run in fifty ended in another state."}, "notes": ["A learned potential took the relaxation's first steps, and DFT finished it. No distortion of lower symmetry was looked for, except any that an order of spins or orbitals brings, so the crystal may be unstable against one.", "The values with spin–orbit coupling rest on a further run, with no atom moved. All the others leave it out. In our tests on six compounds, our DFT code and VASP differed by 0.01 eV per atom on average in the coupling's effect on the formation energy.", "The hull is built from a list of measured and predicted phases of these elements, in the same method. Most of those were relaxed by a learned potential and then loosely by DFT, which in a few left the potential's cell as it was.", "The states at the Fermi level are averaged over about 0.1 eV.", "The formation energy is relative to fcc Ca and solid Hg."], "values": {"formation_energy_eV_per_atom": -0.435, "energy_above_hull_meV_per_atom": 0, "cohesive_energy_eV_per_atom": 1.3, "band_gap_eV": 0.0, "states_at_fermi_level_per_eV_per_atom": 0.41, "unenhanced_sommerfeld_coefficient_mJ_per_K2_per_mol_of_atoms": 0.97, "density_g_per_cm3": 10.85, "volume_Å3_per_atom": 24.55, "magnetic_order": "none", "formation_energy_with_spin_orbit_eV_per_atom": -0.472, "band_gap_with_spin_orbit_eV": 0.0, "states_at_fermi_level_with_spin_orbit_per_eV_per_atom": 0.41, "dimensions_of_bonding": 3, "is_polar": false, "nearest_neighbours_Å": {"Hg–Hg": 3.15, "Ca–Hg": 3.21}, "neighbours": {"Ca": "12 Hg (6 at 3.21 and 6 at 3.35 Å) [anticuboctahedron]", "Hg": "8 Hg (4 at 3.15, 2 at 3.26 and 2 at 3.45 Å) and 4 Ca (2 at 3.21 and 2 at 3.35 Å) [anticuboctahedron]"}, "lowest_mixture_of_other_formulas": [{"formula": "CaHg5", "space_group": "P6/mmm", "share_of_atoms": 0.5, "formation_energy_eV_per_atom": -0.291, "structure_is_from": "Alexandria"}, {"formula": "CaHg2", "space_group": "P6/mmm", "share_of_atoms": 0.5, "formation_energy_eV_per_atom": -0.528, "structure_is_from": "the Materials Project"}], "energy_above_that_mixture_meV_per_atom": -26}, "measured": ["Measured: band gap 0 eV (hP8 (Ni3Sn type), a metal, no gap).", "Measured: formation enthalpy -180 kJ/mol (298 K, Knudsen effusion mass spectrometry).", "Measured: formation enthalpy -180 kJ/mol, or -0.466 eV/atom (298 K, Knudsen effusion mass spectrometry)."], "structure": {"cell": {"a": 6.701, "c": 5.05}, "sites": [["Ca", "2c", "1/3", "2/3", 0.25], ["Hg", "6h", 0.8381, 0.6762, 0.25]], "relaxed_in": "r²SCAN", "before_relaxation": {"source": "a calculated one from the Materials Project", "space_group": "P6_3/mmc", "cell": {"a": 6.709, "c": 5.083}, "sites": [["Ca", "2c", "1/3", "2/3", 0.25], ["Hg", "6h", 0.8376, 0.6752, 0.25]]}}, "notes_on_the_results": {"notes": ["Another structure of this formula, one from the Materials Project in space group Cmcm, lies 4 meV per atom above the crystal, which counts as a tie, and has nearly the same volume.", "The relaxed crystal is itself among the listed phases, one from the Materials Project, and the Materials Project or the COD lists a sample in its space group.", "No lower state came from starting with parallel spins."]}, "run_times": {"relaxation_and_ground_state": ["Our DFT code, r²SCAN single point, 5 runs (8 atoms): from 6 s (189 k-points, light settings) to 15 s (189 k-points, spin-polarised, light settings) on 4 vCPUs, summing to 49 s.", "Our DFT code, r²SCAN relaxation (8 atoms, 288 k-points, 4 steps): 16 s on 4 vCPUs (AMD EPYC).", "Our DFT code, r²SCAN single point with band energies (8 atoms, 288 k-points, bands at 116 k-points): 19 s on 4 vCPUs (AMD EPYC 9R45).", "Our DFT code, r²SCAN single point with density of states (8 atoms, 150 k-points, 1,200-point k-mesh for the density of states): 23 s on 4 vCPUs (Intel Xeon Platinum 8259CL).", "Our DFT code, r²SCAN+SOC single point with density of states (8 atoms, 150 k-points, 1,200-point k-mesh for the density of states): 3 s on one H100 GPU.", "Together these used 7.1 vCPU-minutes and 3 s of an H100."]}}